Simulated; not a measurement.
{"molecule": "Ru(EtCp)(dmpd)", "what": "The cross section and rate for the ionisation of (2,4-dimethylpentadienyl)(ethylcyclopentadienyl)ruthenium (DER) by electrons, with its polarisability, in the gas", "formula": "C14H20Ru", "ligands": {"EtCp": "ethylcyclopentadienyl", "dmpd": "2,4-dimethylpentadienyl"}, "about": "Each species is calculated as one molecule in vacuum, in its lowest form found. Molecules are chosen to fill series, and some have never been made.", "series": ["The ions of Ru(dmpd)X, in the gas", "The ions of Ru(EtCp)X, in the gas", "The ions of Ru(EtCp)₂₋ₙ(dmpd)ₙ, in the gas"], "method": {"structure": "The lowest form found of the neutral, a singlet, from starts that the learned potential OrbMol-v2 proposed. It was relaxed in ωB97X-D3(BJ), in PySCF.", "cross_section": "The binary-encounter-Bethe (BEB) model of Kim and Rudd (Phys. Rev. A 50, 3954), a formula with no fitted constant, on the binding and kinetic energies of Hartree–Fock orbitals from PySCF 2.15.1. Those are in def2-TZVP. The level with the largest share (62%) of the orbital that ωB97X-D3(BJ)'s ion lacks is moved to ωB97M-V's vertical ionisation energy, as is any that lies above that, and the others keep Hartree–Fock's energies, which are often too deep. The rates depend strongly on those levels, so they're rougher than the peak. It's the total over all the ions that a collision gives, but leaves out excitation followed by autoionisation. Orbitals of like energies are listed together. Atoms beyond Ne have that basis uncontracted, and SBKJC core potentials, after Huo and Kim (Chem. Phys. Lett. 319, 576). Ionisation from those cores is left out.", "on_G₀W₀'s_levels": "The same sum, on ωB97X-D3(BJ)'s orbitals in that basis, with their binding energies from PySCF's G₀W₀ (density-fitted, by analytic continuation), and with no level moved. Each estimates a band of the photoelectron spectrum, without spin–orbit coupling, though beyond about 20 eV a real band often breaks up into satellites. Levels that DFT puts deeper than 40 eV only keep DFT's energies, and are marked so. A level's make-up is Löwdin's, in the free atoms' orbitals.", "dipole_and_polarisability": "ωB97M-V without its VV10 term, in PySCF, with all electrons in x2c-TZVPPall and diffuse functions. The polarisability is the electronic part alone, from the dipole in small static fields."}, "checks_against_measurements": ["On 1 measured peak cross section of a transition metal's compound, BEB on Hartree–Fock's levels is off by 0.30 Å² (2.0%), but that is too few to judge. BEB on G₀W₀'s levels is off by 9.7%.", "The rates, and the cross sections away from the peak, aren't checked.", "On 23 measured first photoelectron bands of transition metals' compounds (mostly closed shells), G₀W₀ is off by a mean of 0.25 eV (2.6%) and at most 0.7 eV, which passes the limit of 5% that was set beforehand. Their deeper levels aren't checked.", "On 16 measured polarisabilities (of hydrides, halides, three metallocenes and OsO4), ωB97M-V is off by a mean of 0.31 Å³ (3.6%), which passes the limit of 6% that was set beforehand, as do its trends. It had no case like this one, so this counts as unchecked."], "vertical_ionisation_energy_eV": {"ωB97M-V": 6.97, "PBE0-D3(BJ)": 6.9, "r²SCAN-D4": 6.88, "B2GP-PLYP-D3(BJ)": 7.14}, "Hartree–Fock_orbitals_[binding_eV,kinetic_eV,electrons]": [[8.0, 33.8, 2], [8.7, 34.8, 2], [9.6, 57.1, 4, "moved to the ionisation energy"], [10.0, 46.5, 2], [10.1, 54.6, 2], [10.4, 38.8, 2], [11.8, 31.4, 2], [13.1, 33.5, 6], [13.4, 34.0, 2], [13.9, 35.1, 2], [14.1, 31.1, 4], [14.4, 33.5, 2], [14.5, 29.6, 2], [15.0, 33.5, 4], [15.2, 30.4, 4], [15.7, 28.7, 4], [15.9, 26.2, 2], [16.5, 29.3, 2], [16.7, 25.2, 2], [17.5, 28.5, 2], [18.6, 31.6, 2], [19.0, 32.1, 2], [19.7, 32.0, 2], [20.3, 35.2, 2], [21.0, 37.2, 2], [22.9, 35.9, 2], [25.0, 37.6, 4], [25.6, 36.0, 2], [26.0, 40.5, 4], [28.6, 37.5, 4], [30.5, 39.4, 2], [32.0, 38.4, 2], [59.3, 59.6, 6], [86.7, 37.2, 2], [305.6, 435.9, 28]], "BEB_cross_section_Å²": {"8 eV": 0.42, "10 eV": 1.91, "12 eV": 3.97, "15 eV": 7.62, "20 eV": 15.8, "30 eV": 27.8, "50 eV": 37.8, "70 eV": 39.8, "100 eV": 38.7, "200 eV": 30.7, "500 eV": 18.0, "1000 eV": 10.9}, "its_peak": {"eV": 74, "Å²": 39.8}, "BEB_rate_coefficient_for_Maxwellian_electrons_m³_per_s": {"kT = 2 eV": {"value": 2.3e-15, "with_the_methods'_highest_and_lowest_ionisation_energies": [2.2e-15, 2.4e-15]}, "kT = 3 eV": {"value": 1.3e-14, "with_the_methods'_highest_and_lowest_ionisation_energies": [1.2e-14, 1.3e-14]}, "kT = 5 eV": {"value": 6.5e-14, "with_the_methods'_highest_and_lowest_ionisation_energies": [6.3e-14, 6.6e-14]}, "kT = 10 eV": {"value": 2.9e-13, "with_the_methods'_highest_and_lowest_ionisation_energies": [2.9e-13, 3e-13]}}, "on_G₀W₀'s_levels": {"G₀W₀_levels_[binding_eV,kinetic_eV,electrons,make-up]": [[7.2, 46.3, 2, "52% C 2p, 41% Ru 4d"], [7.2, 62.9, 2, "82% Ru 4d"], [8.0, 43.3, 2, "59% C 2p, 32% Ru 4d"], [8.1, 47.9, 2, "48% C 2p, 47% Ru 4d"], [8.3, 45.2, 2, "54% C 2p, 41% Ru 4d"], [9.6, 41.3, 2, "65% C 2p, 26% Ru 4d"], [9.8, 41.4, 2, "69% C 2p, 23% Ru 4d"], [10.9, 32.3, 2, "79% C 2p"], [12.0, 34.6, 4, "68% C 2p, 29% H 1s"], [12.3, 34.3, 4, "72% C 2p, 25% H 1s"], [12.6, 36.2, 2, "68% C 2p, 23% H 1s"], [12.9, 32.3, 4, "66% C 2p, 31% H 1s"], [13.1, 29.6, 2, "76% C 2p"], [13.2, 33.6, 2, "70% C 2p, 25% H 1s"], [13.5, 33.9, 2, "75% C 2p, 21% H 1s"], [13.9, 32.0, 6, "67% C 2p, 26% H 1s"], [14.5, 29.0, 6, "68% C 2p, 23% H 1s"], [15.0, 30.4, 2, "68% C 2p, 24% H 1s"], [15.3, 25.3, 2, "70% C 2p, 23% H 1s"], [15.8, 28.6, 2, "66% C 2p, 23% H 1s"], [16.8, 32.6, 4, "53% C 2p, 25% H 1s"], [17.5, 31.5, 2, "51% C 2p, 25% H 1s"], [17.9, 36.0, 2, "50% C 2p, 24% C 2s"], [18.4, 37.9, 2, "48% C 2p, 27% C 2s"], [20.3, 36.8, 2, "38% C 2s, 31% C 2p"], [21.5, 38.5, 4, "47% C 2s, 26% C 2p"], [22.3, 36.7, 2, "45% C 2s, 27% H 1s"], [22.3, 41.3, 4, "52% C 2s, 28% C 2p"], [24.5, 38.3, 4, "60% C 2s, 20% C 2p"], [25.7, 40.1, 2, "71% C 2s"], [26.8, 39.0, 2, "62% C 2s, 23% C 2p"], [52.3, 59.9, 6, "97% Ru 4p", "DFT's"], [75.8, 37.4, 2, "93% Ru 4s", "DFT's"], [279.7, 435.5, 28, "99% C 1s", "DFT's"]], "BEB_cross_section_Å²": {"8 eV": 0.315, "10 eV": 2.15, "12 eV": 4.49, "15 eV": 9.61, "20 eV": 19.4, "30 eV": 33.1, "50 eV": 43.6, "70 eV": 45.4, "100 eV": 43.8, "200 eV": 34.3, "500 eV": 20.0, "1000 eV": 12.1}, "its_peak": {"eV": 70, "Å²": 45.4}, "BEB_rate_coefficient_for_Maxwellian_electrons_m³_per_s": {"kT = 2 eV": 2.6e-15, "kT = 3 eV": 1.5e-14, "kT = 5 eV": 7.8e-14, "kT = 10 eV": 3.5e-13}, "agreement": "Its first level, at 7.17 eV, is 3% above ωB97M-V's vertical ionisation energy without its spin–orbit shift. Its peak is 14% above that on Hartree–Fock's levels, and its rate at kT = 3 eV is 18% above theirs."}, "in_ωB97M-V": {"dipole_moment_D": 1.03, "mean_polarisability_Å³": 27.8}, "atoms_in_ωB97X-D3(BJ)_Å": "Ru 0.000 0.000 0.000; C -0.734 1.879 0.852; C -1.853 0.997 0.666; C -2.775 0.508 1.751; C -3.389 -0.862 1.477; C -1.943 0.715 -0.729; C -0.887 1.414 -1.406; C -0.145 2.144 -0.425; H -0.410 2.288 1.809; H -2.212 0.484 2.698; H -3.576 1.256 1.889; H -2.598 -1.609 1.309; H -4.031 -0.844 0.581; H -4.013 -1.190 2.323; H -2.680 0.067 -1.200; H -0.706 1.408 -2.480; H 0.705 2.798 -0.618; C 0.172 -1.850 -1.074; C 1.405 -1.122 -1.149; C 1.959 -0.672 -2.483; C 2.058 -0.654 0.038; C 1.501 -0.669 1.359; C 2.146 0.213 2.406; C 0.278 -1.363 1.634; H -0.359 -1.946 -2.029; H 0.068 -2.729 -0.439; H 1.147 -0.554 -3.214; H 2.656 -1.430 -2.881; H 2.498 0.284 -2.403; H 2.931 -0.012 -0.112; H 2.662 1.075 1.957; H 2.883 -0.366 2.989; H 1.388 0.587 3.109; H 0.145 -2.409 1.359; H -0.179 -1.112 2.599", "run_times": ["ωB97X-D3(BJ) relaxations of a neutral species, with its vibrations, and its single points in four functionals and with spin–orbit coupling, and its ions at that structure, its Hartree–Fock orbitals and its dipole in small fields, in PySCF (35 atoms): 4,300 s on 16 vCPUs (AMD EPYC).", "ωB97X-D3(BJ) single points of a neutral and its cation, with the neutral's Hartree–Fock orbitals and G0W0 levels, in PySCF (35 atoms): 898 s on 32 vCPUs (Intel Xeon)."]}